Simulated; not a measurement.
{"material": "amorphous Sr₀.₇Hf₀.₃O₁.₃ on InGaSb₂", "family": "amorphous insulators on silicon, germanium and other cubic channels", "design": {"channel": "InGaSb2", "host": "Sr", "guest": "Hf", "share": 0.3, "nitrogen": 0}, "what": "one periodic stack of amorphous Sr₀.₇Hf₀.₃O₁.₃ and InGaSb₂(001), with two interfaces", "formula": "Ga24Hf21In24Sr49O103Sb40", "method": "A stack is periodic, with two abrupt interfaces on InGaSb₂(001), and has no native oxide, interlayer, hydrogen or fixed charge. Both of the channel's faces end in Ga and In. The insulator has just enough extra anions to take the electrons of the faces' cut bonds. The channel is an unstrained, ordered cell of eight atoms, and not a random alloy. The insulator was melted and quenched between the faces by the learned potential PET-MAD, with every mass set to 25 u, under restraints that keep the channel whole, its back bonds free of anions, the anions apart and the film unpolarised. Then r²SCAN relaxed it for up to about eight steps at one k-point, with the channel's inner planes held, and lined up the two sides by the potentials at their atoms. The insulator's edges are medians over 6 cells of the glass alone, which PET-MAD quenched and r²SCAN relaxed. They are from PBE0 with 1/ε∞ of exact exchange, in one snapshot of PET-MAD's zero-point and 300 K vibrations. The channel's edges are HSE06's at r²SCAN's lattice, with the valence edge raised as spin–orbit coupling raises r²SCAN's. The code is our DFT code, but for the channel's lattice and spin–orbit shift and the glass's ε∞, which are VASP's.", "check_against_measurements": {"summary": "This method failed its check, against internal photoemission from one group on 12 channels and photoemission from seven groups on silicon. Between channels, a change in the insulator's conduction edge over the channel's valence edge was 0.68 eV off (root mean square), where 0.5 was allowed and predicting no change gives 0.70. A change of insulator was 0.69 eV off for electrons, against 0.64, and 0.87 for holes, against 0.92. Without silica, both were about twice as far off as predicting no change. Against internal photoemission, the conduction edges of insulators other than silica lay 0.5 eV too low on silicon, on average, and 0.5 eV too high on germanium. Barriers for holes were 0.7 eV too high on average, and Al₂O₃'s and HfO₂'s on silicon 0.9 to 2.3 eV too high. Nine of the alloy channels weren't compared, SiGe among them. The channel's gap, which the barrier for electrons subtracts, is unchecked, as are the density, the permittivity and the bonds.", "properties": {}}, "caveats": ["The potential feels no long-range field, and it sets where the ions near the interface end up, and so the interface's dipole. Melting eight pairs again in r²SCAN moved their mean barriers by up to 0.7 eV, and the standard errors leave that out.", "A stack has a gap if r²SCAN gives it over 0.3 eV at its one k-point. The others are averaged in, and the mean is unsound if they are the majority.", "By our own rule, a cell is partly crystallised if its cations' strongest Bragg peak is over half a perfect crystal's. Glassy ones have 0.15 to 0.4 of it, and some lie between.", "The hybrid's gaps of these glasses can miss those of real films by about 2 eV either way. Silica's is 9.9 eV against a measured 8.9 (Afanas'ev and Stesmans, 2000)."], "caution": "Some of these results are doubtful; see the notes after them.", "this_stack": {"electron_barrier_ev": 2.441, "hole_barrier_ev": 2.761, "r2scan_gap_at_one_k_point_ev": 1.009}, "mean_of_all_stacks": {"electron_barrier_ev": 2.58, "hole_barrier_ev": 2.623, "percent_with_a_gap": 90.0}, "partly_crystallised": false, "strongest_bragg_peak_of_the_cations": 0.225, "mean_atom_of_the_channel_faces": {"bonds_to_insulator_anions": 2.0, "bonds_to_insulator_cations": 0.062, "bonds_along_the_face": 0.0, "share_with_under_four_bonds": 0.125}, "largest_force_left_ev_angstrom": 0.049, "quench_ps": 13.8, "structure_from_learned_potential": {"lattice_angstrom": [[12.697, 0.0, 0.0], [0.0, 12.697, 0.0], [0.0, 0.0, 36.466]], "sites_fractional": [["Ga", 0.9415, 0.9441, 0.4291], ["In", 0.2355, 0.2116, 0.4419], ["Ga", 0.9752, 0.433, 0.4426], ["In", 0.2723, 0.7598, 0.4334], ["Ga", 0.468, 0.9715, 0.4333], ["In", 0.7331, 0.2581, 0.428], ["Ga", 0.5221, 0.569, 0.4413], ["In", 0.7501, 0.749, 0.4304], ["Sb", 0.1135, 0.3493, 0.3958], ["Sb", 0.3843, 0.1249, 0.3935], ["Sb", 0.1106, 0.8678, 0.3937], ["Sb", 0.3872, 0.6266, 0.3889], ["Sb", 0.5973, 0.3922, 0.3933], ["Sb", 0.8733, 0.1164, 0.3934], ["Sb", 0.6089, 0.8713, 0.3895], ["Sb", 0.8937, 0.6094, 0.3971], ["Ga", 0.9968, 0.2432, 0.3485], ["In", 0.2472, 0.0003, 0.3499], ["Ga", 0.9949, 0.7417, 0.3496], ["In", 0.2416, 0.4889, 0.3507], ["Ga", 0.5001, 0.2521, 0.3489], ["In", 0.7441, 0.9948, 0.3473], ["Ga", 0.5007, 0.7494, 0.3456], ["In", 0.7499, 0.4997, 0.3505], ["Sb", 0.1164, 0.125, 0.3047], ["Sb", 0.3836, 0.375, 0.3047], ["Sb", 0.1164, 0.625, 0.3047], ["Sb", 0.3836, 0.875, 0.3047], ["Sb", 0.6164, 0.125, 0.3047], ["Sb", 0.8836, 0.375, 0.3047], ["Sb", 0.6164, 0.625, 0.3047], ["Sb", 0.8836, 0.875, 0.3047], ["Ga", 0.0, 0.0, 0.2612], ["In", 0.25, 0.25, 0.2612], ["Ga", 0.0, 0.5, 0.2612], ["In", 0.25, 0.75, 0.2612], ["Ga", 0.5, 0.0, 0.2612], ["In", 0.75, 0.25, 0.2612], ["Ga", 0.5, 0.5, 0.2612], ["In", 0.75, 0.75, 0.2612], ["Sb", 0.1164, 0.375, 0.2176], ["Sb", 0.3836, 0.125, 0.2176], ["Sb", 0.1164, 0.875, 0.2176], ["Sb", 0.3836, 0.625, 0.2176], ["Sb", 0.6164, 0.375, 0.2176], ["Sb", 0.8836, 0.125, 0.2176], ["Sb", 0.6164, 0.875, 0.2176], ["Sb", 0.8836, 0.625, 0.2176], ["Ga", 0.0, 0.25, 0.1741], ["In", 0.25, 0.0, 0.1741], ["Ga", 0.0, 0.75, 0.1741], ["In", 0.25, 0.5, 0.1741], ["Ga", 0.5, 0.25, 0.1741], ["In", 0.75, 0.0, 0.1741], ["Ga", 0.5, 0.75, 0.1741], ["In", 0.75, 0.5, 0.1741], ["Sb", 0.1164, 0.125, 0.1306], ["Sb", 0.3836, 0.375, 0.1306], ["Sb", 0.1164, 0.625, 0.1306], ["Sb", 0.3836, 0.875, 0.1306], ["Sb", 0.6164, 0.125, 0.1306], ["Sb", 0.8836, 0.375, 0.1306], ["Sb", 0.6164, 0.625, 0.1306], ["Sb", 0.8836, 0.875, 0.1306], ["Ga", 0.9933, 0.005, 0.084], ["In", 0.2445, 0.2577, 0.0891], ["Ga", 0.9975, 0.4972, 0.0869], ["In", 0.2485, 0.7543, 0.0857], ["Ga", 0.5025, 0.9973, 0.0885], ["In", 0.7601, 0.2432, 0.0846], ["Ga", 0.5045, 0.4937, 0.0871], ["In", 0.7529, 0.7495, 0.0868], ["Sb", 0.1178, 0.377, 0.0424], ["Sb", 0.3805, 0.1299, 0.0494], ["Sb", 0.1124, 0.8771, 0.0401], ["Sb", 0.3965, 0.6309, 0.0454], ["Sb", 0.6218, 0.37, 0.0428], ["Sb", 0.8933, 0.1309, 0.034], ["Sb", 0.6337, 0.8928, 0.0456], ["Sb", 0.8853, 0.6209, 0.0417], ["Ga", 0.0581, 0.2518, 0.9864], ["In", 0.2356, 0.0323, 0.0038], ["Ga", 0.0193, 0.7241, 0.9981], ["In", 0.2359, 0.529, 0.0059], ["Ga", 0.5057, 0.219, 0.0014], ["In", 0.7222, 0.0336, 0.9884], ["Ga", 0.5362, 0.7501, 0.0059], ["In", 0.7278, 0.5265, 0.9979], ["Sr", 0.412, 0.7483, 0.5836], ["Sr", 0.3705, 0.5407, 0.6605], ["O", 0.206, 0.8141, 0.7815], ["Sr", 0.6945, 0.9865, 0.6053], ["Sr", 0.6875, 0.3928, 0.7715], ["Sr", 0.4189, 0.0264, 0.5772], ["Sr", 0.6674, 0.8743, 0.787], ["Sr", 0.3737, 0.9082, 0.7729], ["O", 0.3841, 0.302, 0.5488], ["Hf", 0.667, 0.0517, 0.5058], ["Sr", 0.6508, 0.4956, 0.8725], ["Sr", 0.0691, 0.8696, 0.5921], ["Sr", 0.5529, 0.1298, 0.7629], ["O", 0.4202, 0.9154, 0.7074], ["O", 0.4573, 0.8117, 0.969], ["O", 0.3593, 0.7075, 0.8961], ["Sr", 0.2619, 0.7695, 0.9481], ["O", 0.0363, 0.4829, 0.4849], ["Sr", 0.1569, 0.3603, 0.7439], ["O", 0.4411, 0.8934, 0.6283], ["O", 0.1295, 0.9782, 0.6455], ["O", 0.0296, 0.3285, 0.9462], ["Sr", 0.779, 0.6397, 0.7515], ["Sr", 0.3529, 0.3212, 0.9196], ["Hf", 0.9553, 0.0157, 0.8526], ["O", 0.524, 0.9553, 0.8181], ["Sr", 0.7057, 0.0025, 0.8909], ["O", 0.051, 0.1004, 0.8855], ["Sr", 0.5298, 0.8146, 0.501], ["Sr", 0.2622, 0.5212, 0.4964], ["O", 0.1324, 0.1303, 0.9728], ["O", 0.5606, 0.6507, 0.5539], ["Hf", 0.5743, 0.5431, 0.5911], ["Sr", 0.4026, 0.2594, 0.6635], ["O", 0.8047, 0.0524, 0.6635], ["Sr", 0.2265, 0.0432, 0.9093], ["Sr", 0.5714, 0.2603, 0.5805], ["Hf", 0.4836, 0.0122, 0.667], ["Sr", 0.9421, 0.547, 0.8176], ["O", 0.0079, 0.275, 0.5338], ["O", 0.8743, 0.4656, 0.7628], ["O", 0.3957, 0.8805, 0.5392], ["Sr", 0.2108, 0.7865, 0.8478], ["O", 0.4737, 0.4705, 0.8994], ["O", 0.4979, 0.3051, 0.9621], ["O", 0.8746, 0.9275, 0.5803], ["Hf", 0.7607, 0.9427, 0.7036], ["O", 0.3377, 0.9926, 0.9606], ["Sr", 0.2754, 0.8559, 0.6633], ["Sr", 0.9344, 0.1281, 0.5728], ["Sr", 0.8355, 0.2615, 0.506], ["Sr", 0.6809, 0.206, 0.6707], ["O", 0.0435, 0.681, 0.6216], ["O", 0.3919, 0.124, 0.8029], ["Sr", 0.1181, 0.5032, 0.9231], ["Sr", 0.4688, 0.3233, 0.4884], ["O", 0.1248, 0.6842, 0.9016], ["O", 0.0571, 0.5963, 0.5496], ["O", 0.8428, 0.1313, 0.8534], ["Hf", 0.1789, 0.455, 0.8301], ["Sr", 0.2044, 0.1333, 0.8233], ["Sr", 0.0187, 0.6984, 0.4932], ["O", 0.6573, 0.9159, 0.9517], ["O", 0.0241, 0.4346, 0.6927], ["Sr", 0.0795, 0.3618, 0.6294], ["Sr", 0.5029, 0.8058, 0.8626], ["O", 0.7871, 0.2447, 0.5713], ["O", 0.5623, 0.0944, 0.98], ["O", 0.2618, 0.5987, 0.8322], ["O", 0.6276, 0.6578, 0.9831], ["O", 0.4569, 0.5074, 0.479], ["O", 0.8772, 0.7212, 0.7998], ["Sr", 0.6671, 0.4885, 0.67], ["Sr", 0.867, 0.1015, 0.7729], ["Sr", 0.5439, 0.7684, 0.6894], ["Sr", 0.26, 0.6409, 0.7629], ["O", 0.9416, 0.7748, 0.9588], ["Sr", 0.7553, 0.7539, 0.9363], ["O", 0.3124, 0.9586, 0.8527], ["Sr", 0.9861, 0.0728, 0.6803], ["O", 0.0187, 0.8454, 0.8509], ["Sr", 0.9709, 0.0222, 0.947], ["Hf", 0.7818, 0.3968, 0.5847], ["O", 0.2289, 0.7568, 0.5982], ["Hf", 0.1692, 0.6157, 0.5886], ["O", 0.2089, 0.7084, 0.4814], ["O", 0.4998, 0.6159, 0.8444], ["Sr", 0.9544, 0.2753, 0.8874], ["O", 0.7907, 0.1125, 0.9438], ["O", 0.4517, 0.4344, 0.6075], ["O", 0.2922, 0.4815, 0.9559], ["O", 0.8888, 0.6913, 0.8859], ["O", 0.7302, 0.5523, 0.6056], ["Sr", 0.0173, 0.8674, 0.7776], ["O", 0.3337, 0.0793, 0.6494], ["O", 0.8656, 0.8578, 0.4587], ["Hf", 0.0141, 0.7876, 0.9071], ["O", 0.3119, 0.4053, 0.7127], ["O", 0.6701, 0.2011, 0.4781], ["Hf", 0.3133, 0.3986, 0.5827], ["O", 0.7176, 0.7949, 0.7218], ["O", 0.117, 0.8941, 0.9275], ["O", 0.693, 0.4745, 0.9462], ["O", 0.5136, 0.4007, 0.6844], ["O", 0.258, 0.2765, 0.6173], ["O", 0.2698, 0.6761, 0.6952], ["O", 0.0361, 0.0445, 0.8065], ["Hf", 0.8464, 0.7967, 0.8471], ["O", 0.5905, 0.0904, 0.5495], ["O", 0.3749, 0.8759, 0.4536], ["O", 0.8452, 0.7269, 0.5277], ["O", 0.5138, 0.1382, 0.6997], ["O", 0.7278, 0.2179, 0.7902], ["Hf", 0.86, 0.8883, 0.5272], ["O", 0.6278, 0.9307, 0.6686], ["O", 0.8471, 0.4507, 0.5324], ["O", 0.7021, 0.0198, 0.7445], ["O", 0.2115, 0.0605, 0.5723], ["O", 0.0473, 0.4372, 0.8588], ["O", 0.6839, 0.5761, 0.8041], ["O", 0.8851, 0.9164, 0.8959], ["O", 0.5317, 0.6256, 0.6384], ["Sr", 0.2329, 0.9215, 0.5056], ["O", 0.5888, 0.1425, 0.8618], ["O", 0.6384, 0.4293, 0.5555], ["Sr", 0.7104, 0.5802, 0.5148], ["O", 0.5031, 0.7545, 0.7772], ["Sr", 0.1023, 0.6076, 0.677], ["O", 0.9753, 0.2324, 0.7337], ["O", 0.3442, 0.1735, 0.876], ["O", 0.203, 0.5132, 0.6295], ["Hf", 0.4562, 0.4283, 0.7337], ["O", 0.9392, 0.4369, 0.5944], ["O", 0.6884, 0.3493, 0.6271], ["O", 0.5074, 0.313, 0.762], ["O", 0.2212, 0.3206, 0.8061], ["O", 0.8553, 0.3577, 0.4493], ["O", 0.4098, 0.5134, 0.7802], ["Sr", 0.8921, 0.6414, 0.5861], ["O", 0.024, 0.8737, 0.5244], ["Sr", 0.4961, 0.5033, 0.9624], ["Hf", 0.441, 0.0587, 0.8512], ["O", 0.3069, 0.5588, 0.564], ["O", 0.115, 0.5129, 0.7828], ["O", 0.5581, 0.9926, 0.4715], ["O", 0.8298, 0.0563, 0.5148], ["O", 0.5511, 0.1144, 0.6264], ["Hf", 0.4952, 0.9593, 0.9535], ["O", 0.5817, 0.5469, 0.7371], ["O", 0.051, 0.1756, 0.6276], ["Hf", 0.373, 0.5699, 0.8729], ["O", 0.2717, 0.4383, 0.876], ["Hf", 0.1966, 0.109, 0.6225], ["O", 0.1618, 0.4053, 0.5597], ["Hf", 0.9115, 0.3693, 0.7223], ["Sr", 0.6907, 0.2829, 0.9406], ["Sr", 0.4215, 0.3163, 0.8221], ["O", 0.77, 0.3286, 0.8818], ["Hf", 0.5348, 0.6087, 0.7897], ["O", 0.207, 0.0963, 0.4794], ["Hf", 0.0089, 0.4331, 0.5396], ["O", 0.8395, 0.9365, 0.8183], ["O", 0.6299, 0.657, 0.4587], ["Sr", 0.1968, 0.2228, 0.5287], ["O", 0.9112, 0.951, 0.7252], ["O", 0.1328, 0.644, 0.9823], ["Hf", 0.7025, 0.2347, 0.8435], ["O", 0.6935, 0.9003, 0.524], ["O", 0.7684, 0.3547, 0.7047], ["O", 0.697, 0.8064, 0.8645], ["O", 0.4962, 0.9705, 0.9005], ["O", 0.6082, 0.3576, 0.8322], ["O", 0.2838, 0.3281, 0.4776]]}, "structure_after_r2scan": {"lattice_angstrom": [[12.697, 0.0, 0.0], [0.0, 12.697, 0.0], [0.0, 0.0, 36.466]], "sites_fractional": [["Ga", 0.9379, 0.9511, 0.4292], ["In", 0.2392, 0.2186, 0.4412], ["Ga", 0.971, 0.4426, 0.4413], ["In", 0.269, 0.7674, 0.4337], ["Ga", 0.4733, 0.9684, 0.4318], ["In", 0.735, 0.2653, 0.4245], ["Ga", 0.5239, 0.5667, 0.4403], ["In", 0.7488, 0.7519, 0.4298], ["Sb", 0.1116, 0.3525, 0.3958], ["Sb", 0.3885, 0.1273, 0.3937], ["Sb", 0.1074, 0.8731, 0.3934], ["Sb", 0.3837, 0.6302, 0.3902], ["Sb", 0.5957, 0.3958, 0.3907], ["Sb", 0.8745, 0.1213, 0.3924], ["Sb", 0.6094, 0.8694, 0.3874], ["Sb", 0.8933, 0.6144, 0.3961], ["Ga", 0.9986, 0.2453, 0.348], ["In", 0.2492, 0.0035, 0.3505], ["Ga", 0.9962, 0.7442, 0.3491], ["In", 0.2421, 0.4895, 0.3515], ["Ga", 0.4997, 0.2518, 0.3481], ["In", 0.7456, 0.9966, 0.3472], ["Ga", 0.4983, 0.7469, 0.3451], ["In", 0.7513, 0.5015, 0.3498], ["Sb", 0.1164, 0.125, 0.3047], ["Sb", 0.3836, 0.375, 0.3047], ["Sb", 0.1164, 0.625, 0.3047], ["Sb", 0.3836, 0.875, 0.3047], ["Sb", 0.6164, 0.125, 0.3047], ["Sb", 0.8836, 0.375, 0.3047], ["Sb", 0.6164, 0.625, 0.3047], ["Sb", 0.8836, 0.875, 0.3047], ["Ga", 0.0, 0.0, 0.2612], ["In", 0.25, 0.25, 0.2612], ["Ga", 0.0, 0.5, 0.2612], ["In", 0.25, 0.75, 0.2612], ["Ga", 0.5, 0.0, 0.2612], ["In", 0.75, 0.25, 0.2612], ["Ga", 0.5, 0.5, 0.2612], ["In", 0.75, 0.75, 0.2612], ["Sb", 0.1164, 0.375, 0.2176], ["Sb", 0.3836, 0.125, 0.2176], ["Sb", 0.1164, 0.875, 0.2176], ["Sb", 0.3836, 0.625, 0.2176], ["Sb", 0.6164, 0.375, 0.2176], ["Sb", 0.8836, 0.125, 0.2176], ["Sb", 0.6164, 0.875, 0.2176], ["Sb", 0.8836, 0.625, 0.2176], ["Ga", 0.0, 0.25, 0.1741], ["In", 0.25, 0.0, 0.1741], ["Ga", 0.0, 0.75, 0.1741], ["In", 0.25, 0.5, 0.1741], ["Ga", 0.5, 0.25, 0.1741], ["In", 0.75, 0.0, 0.1741], ["Ga", 0.5, 0.75, 0.1741], ["In", 0.75, 0.5, 0.1741], ["Sb", 0.1164, 0.125, 0.1306], ["Sb", 0.3836, 0.375, 0.1306], ["Sb", 0.1164, 0.625, 0.1306], ["Sb", 0.3836, 0.875, 0.1306], ["Sb", 0.6164, 0.125, 0.1306], ["Sb", 0.8836, 0.375, 0.1306], ["Sb", 0.6164, 0.625, 0.1306], ["Sb", 0.8836, 0.875, 0.1306], ["Ga", 0.9934, 0.0052, 0.0846], ["In", 0.2452, 0.2574, 0.0891], ["Ga", 0.9965, 0.4981, 0.0868], ["In", 0.2489, 0.7546, 0.0864], ["Ga", 0.5022, 0.998, 0.0886], ["In", 0.7591, 0.2448, 0.0848], ["Ga", 0.5028, 0.4957, 0.0873], ["In", 0.7521, 0.7505, 0.0866], ["Sb", 0.1199, 0.3801, 0.0429], ["Sb", 0.3827, 0.1318, 0.0491], ["Sb", 0.1137, 0.8784, 0.0414], ["Sb", 0.3981, 0.6352, 0.0453], ["Sb", 0.6209, 0.3726, 0.0429], ["Sb", 0.8952, 0.133, 0.0351], ["Sb", 0.6341, 0.896, 0.0452], ["Sb", 0.8845, 0.6215, 0.0413], ["Ga", 0.061, 0.255, 0.9875], ["In", 0.2358, 0.0336, 0.005], ["Ga", 0.0209, 0.7276, 0.9992], ["In", 0.2375, 0.5327, 0.0062], ["Ga", 0.5068, 0.226, 0.0014], ["In", 0.7251, 0.0398, 0.9887], ["Ga", 0.5378, 0.7533, 0.005], ["In", 0.7267, 0.5282, 0.9973], ["Sr", 0.4014, 0.7581, 0.5834], ["Sr", 0.36, 0.5525, 0.6613], ["O", 0.2075, 0.8214, 0.7827], ["Sr", 0.6928, 0.9682, 0.6074], ["Sr", 0.6814, 0.3969, 0.7719], ["Sr", 0.4173, 0.0374, 0.5747], ["Sr", 0.6697, 0.8807, 0.7898], ["Sr", 0.3777, 0.909, 0.7724], ["O", 0.3678, 0.3153, 0.5502], ["Hf", 0.6528, 0.0695, 0.5047], ["Sr", 0.6485, 0.4995, 0.8709], ["Sr", 0.0595, 0.8786, 0.5922], ["Sr", 0.5526, 0.1387, 0.7595], ["O", 0.416, 0.9245, 0.7063], ["O", 0.4621, 0.8129, 0.9668], ["O", 0.3576, 0.7099, 0.8962], ["Sr", 0.2636, 0.7723, 0.9494], ["O", 0.028, 0.4892, 0.4844], ["Sr", 0.1474, 0.3604, 0.7451], ["O", 0.4348, 0.9014, 0.627], ["O", 0.1291, 0.9874, 0.6447], ["O", 0.033, 0.3304, 0.9471], ["Sr", 0.7801, 0.6429, 0.7528], ["Sr", 0.3517, 0.3273, 0.92], ["Hf", 0.9567, 0.0209, 0.8538], ["O", 0.5178, 0.941, 0.8223], ["Sr", 0.7091, 0.007, 0.8923], ["O", 0.052, 0.105, 0.8868], ["Sr", 0.5353, 0.8215, 0.5044], ["Sr", 0.2719, 0.5261, 0.4959], ["O", 0.1352, 0.1336, 0.9739], ["O", 0.5529, 0.6607, 0.5546], ["Hf", 0.5644, 0.5544, 0.5927], ["Sr", 0.388, 0.2692, 0.6677], ["O", 0.8077, 0.0473, 0.6627], ["Sr", 0.2292, 0.051, 0.9113], ["Sr", 0.5565, 0.2707, 0.5829], ["Hf", 0.4813, 0.0165, 0.6648], ["Sr", 0.9352, 0.5437, 0.8194], ["O", 0.9985, 0.283, 0.5326], ["O", 0.8677, 0.4666, 0.7631], ["O", 0.3933, 0.8888, 0.5381], ["Sr", 0.2132, 0.7941, 0.8488], ["O", 0.4731, 0.4784, 0.8977], ["O", 0.4971, 0.3113, 0.9618], ["O", 0.8706, 0.9363, 0.5801], ["Hf", 0.763, 0.9448, 0.7046], ["O", 0.3404, 0.9947, 0.9624], ["Sr", 0.2708, 0.8632, 0.6633], ["Sr", 0.9228, 0.139, 0.5732], ["Sr", 0.8287, 0.27, 0.5041], ["Sr", 0.6837, 0.2012, 0.6673], ["O", 0.0296, 0.6903, 0.6196], ["O", 0.3972, 0.1189, 0.8021], ["Sr", 0.1169, 0.5075, 0.9239], ["Sr", 0.4722, 0.312, 0.4932], ["O", 0.128, 0.6894, 0.9029], ["O", 0.0432, 0.6053, 0.5488], ["O", 0.8435, 0.1358, 0.853], ["Hf", 0.1748, 0.4559, 0.8309], ["Sr", 0.2062, 0.1321, 0.824], ["Sr", 0.0113, 0.707, 0.493], ["O", 0.6601, 0.921, 0.9522], ["O", 0.0107, 0.4422, 0.6921], ["Sr", 0.0682, 0.3689, 0.6295], ["Sr", 0.5105, 0.8053, 0.8701], ["O", 0.7745, 0.2526, 0.5688], ["O", 0.5656, 0.1021, 0.9802], ["O", 0.2548, 0.6006, 0.8319], ["O", 0.6291, 0.6606, 0.9823], ["O", 0.4749, 0.5035, 0.4804], ["O", 0.8801, 0.7225, 0.8016], ["Sr", 0.6601, 0.4892, 0.671], ["Sr", 0.8677, 0.1056, 0.7736], ["Sr", 0.5447, 0.7742, 0.6942], ["Sr", 0.2418, 0.6446, 0.7627], ["O", 0.9455, 0.7816, 0.9601], ["Sr", 0.7604, 0.7577, 0.9378], ["O", 0.3059, 0.9685, 0.8547], ["Sr", 0.9866, 0.0777, 0.6803], ["O", 0.0211, 0.8502, 0.8521], ["Sr", 0.9743, 0.0272, 0.948], ["Hf", 0.7708, 0.4035, 0.5842], ["O", 0.218, 0.7654, 0.5968], ["Hf", 0.1565, 0.6253, 0.5875], ["O", 0.2052, 0.7139, 0.4812], ["O", 0.4897, 0.6274, 0.8407], ["Sr", 0.9523, 0.2789, 0.8892], ["O", 0.7926, 0.1193, 0.9438], ["O", 0.4401, 0.4493, 0.6076], ["O", 0.2925, 0.4885, 0.9556], ["O", 0.8937, 0.6953, 0.8878], ["O", 0.7208, 0.5582, 0.6067], ["Sr", 0.0177, 0.8735, 0.7791], ["O", 0.3329, 0.09, 0.6475], ["O", 0.8569, 0.8652, 0.4569], ["Hf", 0.0181, 0.793, 0.9085], ["O", 0.303, 0.4036, 0.7139], ["O", 0.6681, 0.2086, 0.4729], ["Hf", 0.2999, 0.4105, 0.5843], ["O", 0.7293, 0.7953, 0.72], ["O", 0.1214, 0.8997, 0.9288], ["O", 0.6924, 0.4784, 0.9453], ["O", 0.4979, 0.4165, 0.6837], ["O", 0.2488, 0.2866, 0.6195], ["O", 0.2512, 0.6842, 0.6951], ["O", 0.0369, 0.0492, 0.8077], ["Hf", 0.8514, 0.7994, 0.8487], ["O", 0.5464, 0.1408, 0.5343], ["O", 0.3751, 0.8813, 0.4532], ["O", 0.8241, 0.7426, 0.5253], ["O", 0.5146, 0.1475, 0.6959], ["O", 0.7269, 0.2219, 0.7897], ["Hf", 0.8494, 0.9022, 0.5272], ["O", 0.6247, 0.934, 0.6711], ["O", 0.8358, 0.4596, 0.5318], ["O", 0.7013, 0.0209, 0.7456], ["O", 0.2114, 0.0721, 0.5711], ["O", 0.0446, 0.438, 0.8602], ["O", 0.6798, 0.5805, 0.8047], ["O", 0.8886, 0.922, 0.8971], ["O", 0.5224, 0.6368, 0.6393], ["Sr", 0.2328, 0.9312, 0.5052], ["O", 0.5915, 0.1397, 0.8598], ["O", 0.6258, 0.437, 0.5571], ["Sr", 0.6892, 0.5761, 0.5132], ["O", 0.5211, 0.7622, 0.7682], ["Sr", 0.0863, 0.6156, 0.6752], ["O", 0.9753, 0.2379, 0.7337], ["O", 0.3494, 0.1795, 0.8751], ["O", 0.1924, 0.5237, 0.6288], ["Hf", 0.447, 0.4361, 0.7341], ["O", 0.9285, 0.442, 0.5936], ["O", 0.6833, 0.3516, 0.6274], ["O", 0.4986, 0.3206, 0.7624], ["O", 0.2204, 0.3227, 0.8065], ["O", 0.8514, 0.3666, 0.447], ["O", 0.4009, 0.5394, 0.7741], ["Sr", 0.8778, 0.6499, 0.5834], ["O", 0.01, 0.8825, 0.5236], ["Sr", 0.4952, 0.5112, 0.961], ["Hf", 0.4416, 0.0568, 0.8517], ["O", 0.294, 0.5685, 0.5629], ["O", 0.1047, 0.5117, 0.7843], ["O", 0.5698, 0.9871, 0.4686], ["O", 0.8195, 0.0647, 0.5121], ["O", 0.5587, 0.1041, 0.6215], ["Hf", 0.4978, 0.9645, 0.9552], ["O", 0.5845, 0.5456, 0.7374], ["O", 0.0453, 0.1814, 0.6261], ["Hf", 0.369, 0.5751, 0.8715], ["O", 0.2704, 0.4408, 0.8759], ["Hf", 0.1939, 0.119, 0.6213], ["O", 0.1489, 0.4136, 0.5609], ["Hf", 0.9036, 0.3714, 0.7223], ["Sr", 0.6881, 0.2877, 0.94], ["Sr", 0.4187, 0.3102, 0.8241], ["O", 0.7684, 0.3334, 0.8809], ["Hf", 0.534, 0.6195, 0.7867], ["O", 0.2053, 0.1046, 0.4786], ["Hf", 0.9991, 0.4409, 0.5391], ["O", 0.8421, 0.9389, 0.8196], ["O", 0.6268, 0.6631, 0.4566], ["Sr", 0.1892, 0.2335, 0.5277], ["O", 0.9129, 0.9574, 0.7266], ["O", 0.1329, 0.6466, 0.983], ["Hf", 0.7026, 0.2368, 0.843], ["O", 0.6738, 0.9316, 0.5352], ["O", 0.7615, 0.3507, 0.7049], ["O", 0.7022, 0.8082, 0.8671], ["O", 0.4961, 0.9781, 0.9024], ["O", 0.604, 0.3571, 0.8325], ["O", 0.2868, 0.3353, 0.4767]]}, "definitions": "The barrier for holes is the channel's valence edge less the insulator's, and that for electrons is the insulator's conduction edge less the channel's. By our own rule, the glass's valence edge passes over one filled level for every 20 anions, which in oxides usually puts it 0.2 to 0.7 eV under the highest, and with nitrogen can put it further. Its conduction edge passes over up to as many empty levels that are spread over fewer than ten atoms.", "notes_on_the_results": {"caveats": ["The channel has next to no gap in this calculation, and any that the real one has would lower the barrier for electrons."]}, "run_times": ["r²SCAN and HSE06 on the channel's crystal in our DFT code (8 atoms): 296 s on 16 vCPUs (Intel Xeon).", "melt, quench and vibrations of the glass with PET-MAD, 6 runs (99 atoms): 1,727 to 2,499 s each on 4 vCPUs (AMD EPYC).", "r²SCAN relaxation of the glass in our DFT code, 6 runs (99 atoms): 224 to 1,028 s each on 16 vCPUs (AMD EPYC, Intel Xeon).", "levels of the glass in our DFT code, once with HSE06 and twice with dielectric-dependent PBE0, 6 runs (99 atoms): 492 to 1,170 s each on 16 vCPUs (AMD EPYC, Intel Xeon).", "melt and quench of the insulator on the channel with PET-MAD, 10 runs (261 atoms): 684 to 2,355 s each on 16 vCPUs (AMD EPYC, Intel Xeon).", "r²SCAN relaxation of the stack in our DFT code, 10 runs (261 atoms): 625 to 1,396 s each on 16 vCPUs (AMD EPYC, Intel Xeon)."]}